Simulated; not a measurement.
{"material": "Ta(110) on Ti₂N(110) (anti-rutile structure)", "family": "metal films on conducting carbides and nitrides", "design": {"metal": "Ta(110)", "substrate": "Ti2N(110)"}, "interface": "Ta(110) on Ti₂N(110) (anti-rutile structure)", "metal_structure": "bcc", "model": "A clean film on a clean face, at 0 K. It is strained to a common cell with at least six of its atoms to a layer, and never to a smaller one or a multiple of that, even where the two lattices match, so it usually meets the face at many different sites. The work of adhesion is the work to part them, or twice the metal's surface energy if that is less. The contact angle follows from it by the Young–Dupré equation.", "method": "r²SCAN+rVV10 with PAW at 450 eV, in the DFT code. The learned potential PET-MAD searched for the face's reconstruction and the film's placing, and DFT relaxed the lowest that it found, with the ceramic's lower half held and the film's outer layers rigid. There is no dipole correction. Each material's crystal and surface energy, and an insulator's band edges, were calculated once beforehand, and aren't among this design's timed runs.", "check_against_measurements": {"summary": "The work of adhesion was compared with published wetting, mostly read at second hand (Samsonov 1980, Xiao 1996, Nicholas 1998, Frage 2002, and others). Nearly all is of liquid drops, whose works were divided by 0.78, the median ratio of the liquids' measured tensions to the calculated surface energies. Only six pairs on these crystals were scored, too few for a verdict. Changes between Ag, Cu, Co and Ni on TiN were 0.89 J/m² off, against 1.68 for predicting none. The one change of substrate was 2.7 J/m² off, against a single doubtful angle for Co on ZrN, so the least change is supported only for a change of metal. On TiN and TiC, Ag, Cu, Co and Sn came out 0.5 to 1.2 J/m² too high. Pairs that reacted in the laboratory or were disputed were left out, though some are allowed here, such as Co on TiC. The angle was not scored, and the height is unchecked. Those six are all on the rock salt structure. Two that were found later, Cu on Mo₂C and Ag on Ti₂SnC, were missed by 0.1 and 0.2 J/m². The second was calculated to wet fully, so its value is just twice silver's surface energy. The other structures are unchecked, as are films of Sb, Bi and compounds.", "properties": {"work of adhesion": {"bar": "missed, with an error in a change of 1.30 J/m² where at most 0.45 was allowed, on 4 independent changes where 8 were needed", "least_change_taken_as_resolved": "1.5 J/m²"}}}, "work_of_adhesion_J_per_m2": 3.87, "work_to_part_J_per_m2": 3.87, "work_to_part_before_sides_relax_J_per_m2": 5.05, "work_to_part_by_PET_MAD_J_per_m2": 3.48, "given_back_as_sides_relax_J_per_m2": {"film": 1.04, "ceramic": 0.14}, "contact_angle_degrees": 69, "metal_surface_energy_J_per_m2": 2.86, "ceramic_surface_energy_mean_of_both_faces_J_per_m2": 2.87, "first_layer_above_highest_ceramic_atom_angstrom": 1.69, "first_layer_to_nearest_ceramic_atom": {"Ta–Ti": {"least_angstrom": 2.61, "mean_angstrom": 2.75, "film_atoms": 11, "film_atoms_near_the_least": 10, "near_means_within_angstrom": 0.35}, "Ta–N": {"least_angstrom": 2.21, "mean_angstrom": 3.19, "film_atoms": 11, "film_atoms_near_the_least": 3, "near_means_within_angstrom": 0.35}}, "in_the_top_angstrom_of_a_cell_of_the_bare_face": "1 Ti", "area_angstrom2": 84.1, "film_principal_strains": [0.0308, -0.0341], "angle_as_laid_between_film_shortest_in_plane_bond_and_face_shortest_repeat_degrees": 40.9, "k_mesh": [4, 2, 1], "crystals": ["Ti₂N is indexed in P42/mnm, with a = 4.925 Å, c = 3.019 Å, as DFT relaxed it. It started from the Crystallography Open Database's entry 1100031, which PET-MAD relaxed first."], "structure_relaxed_by_PET_MAD": {"cell_angstrom": [[-6.965, 0.0, 0.0], [0.0, -12.074, 0.0], [0.0, 0.0, 29.423]], "elements": ["Ti", "Ti", "Ti", "Ti", "N", "N", "N", "N", "Ti", "Ti", "Ti", "Ti", "Ti", "Ti", "Ti", "Ti", "N", "N", "N", "N", "Ti", "Ti", "Ti", "Ti", "Ti", "Ti", "Ti", "Ti", "Ti", "Ti", "Ti", "Ti", "Ti", "Ti", "Ti", "Ti", "N", "N", "N", "N", "N", "N", "N", "N", "Ti", "Ti", "Ti", "Ti", "Ti", "Ti", "Ti", "Ti", "N", "N", "N", "N", "Ti", "Ti", "Ti", "Ti", "Ti", "Ti", "Ti", "Ti", "N", "N", "N", "N", "Ti", "Ti", "Ti", "Ti", "Ta", "Ta", "Ta", "Ta", "Ta", "Ta", "Ta", "Ta", "Ta", "Ta", "Ta", "Ta", "Ta", "Ta", "Ta", "Ta", "Ta", "Ta", "Ta", "Ta", "Ta", "Ta", "Ta", "Ta", "Ta", "Ta", "Ta", "Ta", "Ta", "Ta", "Ta", "Ta", "Ta", "Ta", "Ta", "Ta", "Ta", "Ta", "Ta", "Ta", "Ta", "Ta", "Ta", "Ta"], "positions_angstrom": [[-3.482, -9.058, 5.5], [-3.482, -6.04, 5.5], [-3.482, -3.021, 5.5], [-3.482, -0.002, 5.5], [-3.484, -7.548, 6.791], [-3.484, -4.53, 6.791], [-3.484, -1.511, 6.791], [-3.484, -10.567, 6.791], [-5.59, -7.548, 6.793], [-5.59, -4.53, 6.793], [-5.59, -1.511, 6.793], [-5.59, -10.567, 6.793], [-1.378, -7.548, 6.791], [-1.378, -4.53, 6.791], [-1.378, -1.511, 6.791], [-1.378, -10.567, 6.791], [-0.001, -9.058, 6.722], [-0.001, -6.039, 6.722], [-0.001, -3.02, 6.722], [-0.001, -0.002, 6.722], [-3.483, -9.057, 8.202], [-3.483, -6.038, 8.202], [-3.483, -3.02, 8.202], [-3.483, -0.001, 8.202], [-0.001, -9.056, 8.864], [-0.001, -6.037, 8.864], [-0.001, -3.019, 8.864], [-0.001, -0.0, 8.864], [-2.067, -7.546, 10.272], [-2.067, -4.528, 10.272], [-2.067, -1.509, 10.272], [-2.067, -10.565, 10.272], [-4.898, -7.546, 10.272], [-4.898, -4.528, 10.272], [-4.898, -1.509, 10.272], [-4.898, -10.565, 10.272], [0.0, -7.546, 10.272], [0.0, -4.528, 10.272], [0.0, -1.509, 10.272], [0.0, -10.565, 10.272], [-3.482, -9.056, 10.272], [-3.482, -6.037, 10.272], [-3.482, -3.019, 10.272], [-3.482, 0.0, 10.272], [0.002, -9.055, 11.655], [-0.006, -6.03, 11.736], [0.002, -3.018, 11.762], [0.009, -0.006, 11.735], [-3.48, -9.056, 12.31], [-3.503, -6.051, 12.312], [-3.481, -3.02, 12.314], [-3.457, 0.011, 12.311], [-3.501, -7.552, 13.711], [-3.504, -4.534, 13.686], [-3.46, -1.504, 13.685], [-3.463, -10.56, 13.71], [-5.601, -7.543, 13.854], [-5.607, -4.582, 13.91], [-5.561, -1.515, 13.82], [-5.563, -10.486, 13.836], [-1.398, -7.626, 13.846], [-1.402, -4.522, 13.826], [-1.356, -1.453, 13.914], [-1.36, -10.568, 13.855], [0.003, -9.055, 13.663], [-0.06, -6.069, 13.935], [0.0, -3.018, 13.986], [0.063, 0.033, 13.932], [-3.484, -9.056, 15.051], [-3.39, -6.013, 15.032], [-3.484, -3.018, 15.038], [-3.576, -0.022, 15.031], [-6.479, -11.891, 16.218], [-8.89, -13.009, 16.966], [-6.962, -15.092, 16.196], [-11.532, -13.924, 17.109], [-9.36, -16.259, 17.111], [-7.448, -18.294, 16.225], [-12.001, -17.176, 16.967], [-9.97, -19.491, 17.214], [-8.245, -21.765, 16.774], [-12.648, -20.496, 16.776], [-10.918, -10.696, 17.215], [-6.056, -10.151, 19.139], [-8.542, -11.254, 19.214], [-6.673, -13.442, 19.101], [-11.087, -12.366, 19.344], [-9.166, -14.546, 19.298], [-7.247, -16.747, 19.103], [-11.72, -15.643, 19.299], [-9.8, -17.824, 19.343], [-7.868, -20.038, 19.14], [-12.346, -18.935, 19.212], [-10.445, -21.132, 19.325], [-6.329, -11.804, 21.593], [-8.861, -12.901, 21.593], [-6.962, -15.097, 21.593], [-11.394, -13.999, 21.593], [-9.495, -16.194, 21.593], [-7.595, -18.39, 21.593], [-12.027, -17.292, 21.593], [-10.128, -19.487, 21.593], [-8.228, -21.682, 21.593], [-12.66, -20.585, 21.593], [-10.761, -10.706, 21.593], [-6.012, -10.157, 23.923], [-8.545, -11.255, 23.923], [-6.645, -13.45, 23.923], [-11.078, -12.352, 23.923], [-9.178, -14.548, 23.923], [-7.278, -16.743, 23.923], [-11.711, -15.645, 23.923], [-9.811, -17.841, 23.923], [-7.912, -20.036, 23.923], [-12.344, -18.938, 23.923], [-10.444, -21.134, 23.923]]}, "structure_relaxed_by_DFT": {"cell_angstrom": [[-6.965, 0.0, 0.0], [0.0, -12.074, 0.0], [0.0, 0.0, 29.423]], "elements": ["Ti", "Ti", "Ti", "Ti", "N", "N", "N", "N", "Ti", "Ti", "Ti", "Ti", "Ti", "Ti", "Ti", "Ti", "N", "N", "N", "N", "Ti", "Ti", "Ti", "Ti", "Ti", "Ti", "Ti", "Ti", "Ti", "Ti", "Ti", "Ti", "Ti", "Ti", "Ti", "Ti", "N", "N", "N", "N", "N", "N", "N", "N", "Ti", "Ti", "Ti", "Ti", "Ti", "Ti", "Ti", "Ti", "N", "N", "N", "N", "Ti", "Ti", "Ti", "Ti", "Ti", "Ti", "Ti", "Ti", "N", "N", "N", "N", "Ti", "Ti", "Ti", "Ti", "Ta", "Ta", "Ta", "Ta", "Ta", "Ta", "Ta", "Ta", "Ta", "Ta", "Ta", "Ta", "Ta", "Ta", "Ta", "Ta", "Ta", "Ta", "Ta", "Ta", "Ta", "Ta", "Ta", "Ta", "Ta", "Ta", "Ta", "Ta", "Ta", "Ta", "Ta", "Ta", "Ta", "Ta", "Ta", "Ta", "Ta", "Ta", "Ta", "Ta", "Ta", "Ta", "Ta", "Ta"], "positions_angstrom": [[-3.482, -9.058, 5.5], [-3.482, -6.04, 5.5], [-3.482, -3.021, 5.5], [-3.482, -0.002, 5.5], [-3.484, -7.548, 6.791], [-3.484, -4.53, 6.791], [-3.484, -1.511, 6.791], [-3.484, -10.567, 6.791], [-5.59, -7.548, 6.793], [-5.59, -4.53, 6.793], [-5.59, -1.511, 6.793], [-5.59, -10.567, 6.793], [-1.378, -7.548, 6.791], [-1.378, -4.53, 6.791], [-1.378, -1.511, 6.791], [-1.378, -10.567, 6.791], [-0.001, -9.058, 6.722], [-0.001, -6.039, 6.722], [-0.001, -3.02, 6.722], [-0.001, -0.002, 6.722], [-3.483, -9.057, 8.202], [-3.483, -6.038, 8.202], [-3.483, -3.02, 8.202], [-3.483, -0.001, 8.202], [-0.001, -9.056, 8.864], [-0.001, -6.037, 8.864], [-0.001, -3.019, 8.864], [-0.001, -0.0, 8.864], [-2.067, -7.546, 10.272], [-2.067, -4.528, 10.272], [-2.067, -1.509, 10.272], [-2.067, -10.565, 10.272], [-4.898, -7.546, 10.272], [-4.898, -4.528, 10.272], [-4.898, -1.509, 10.272], [-4.898, -10.565, 10.272], [0.0, -7.546, 10.272], [0.0, -4.528, 10.272], [0.0, -1.509, 10.272], [0.0, -10.565, 10.272], [-3.482, -9.056, 10.272], [-3.482, -6.037, 10.272], [-3.482, -3.019, 10.272], [-3.482, 0.0, 10.272], [-0.0, -9.056, 11.639], [-0.005, -6.025, 11.734], [-0.0, -3.019, 11.749], [0.004, -0.012, 11.735], [-3.482, -9.056, 12.318], [-3.5, -6.041, 12.32], [-3.482, -3.019, 12.328], [-3.464, 0.003, 12.32], [-3.496, -7.558, 13.682], [-3.506, -4.537, 13.682], [-3.458, -1.5, 13.681], [-3.467, -10.553, 13.682], [-5.608, -7.541, 13.859], [-5.612, -4.577, 13.904], [-5.554, -1.517, 13.795], [-5.566, -10.48, 13.833], [-1.398, -7.632, 13.833], [-1.409, -4.521, 13.797], [-1.353, -1.462, 13.903], [-1.356, -10.571, 13.86], [0.0, -9.056, 13.659], [-0.061, -6.067, 13.916], [0.001, -3.019, 13.924], [0.062, 0.029, 13.915], [-3.482, -9.056, 15.066], [-3.382, -6.02, 15.038], [-3.482, -3.018, 15.056], [-3.582, -0.016, 15.038], [-6.541, -11.916, 16.13], [-8.902, -13.011, 16.932], [-6.963, -15.093, 16.129], [-11.548, -13.899, 17.1], [-9.344, -16.287, 17.1], [-7.389, -18.272, 16.135], [-11.991, -17.176, 16.932], [-9.923, -19.522, 17.195], [-8.249, -21.794, 16.739], [-12.644, -20.472, 16.74], [-10.97, -10.67, 17.195], [-6.069, -10.14, 19.122], [-8.542, -11.268, 19.182], [-6.687, -13.442, 19.059], [-11.09, -12.355, 19.316], [-9.182, -14.545, 19.266], [-7.236, -16.748, 19.06], [-11.706, -15.645, 19.266], [-9.798, -17.836, 19.315], [-7.856, -20.051, 19.121], [-12.347, -18.923, 19.182], [-10.444, -21.133, 19.31], [-6.328, -11.802, 21.53], [-8.861, -12.9, 21.53], [-6.962, -15.096, 21.53], [-11.394, -13.998, 21.53], [-9.494, -16.193, 21.53], [-7.595, -18.388, 21.53], [-12.027, -17.291, 21.53], [-10.127, -19.486, 21.53], [-8.228, -21.681, 21.53], [-12.66, -20.584, 21.53], [-10.76, -10.705, 21.53], [-6.012, -10.156, 23.86], [-8.544, -11.254, 23.86], [-6.645, -13.449, 23.86], [-11.077, -12.351, 23.86], [-9.178, -14.547, 23.86], [-7.278, -16.742, 23.86], [-11.71, -15.644, 23.86], [-9.811, -17.84, 23.86], [-7.911, -20.035, 23.86], [-12.343, -18.937, 23.86], [-10.444, -21.133, 23.86]]}, "run_times": ["search of a film's placings with PET-MAD (116 atoms): 114 s on 16 vCPUs (AMD EPYC).", "r²SCAN+rVV10 relaxation of a slab, 5 runs (44 to 116 atoms): 43 to 403 s each on 16 vCPUs (AMD EPYC, Intel Xeon)."]}